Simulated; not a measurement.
{"formula": "Tl2Mg2US6", "space_group": "C2/m", "property": "orbital make-up of the electronic states", "method": {"name": "r²SCAN+rVV10, with Löwdin's projections of the states", "program": "our DFT code", "known_error": "In our tests on 61 crystals, our DFT code and VASP agreed within 0.05 eV on a centre and 1 point on a share nine times in ten, but another choice of orbitals often changes a share by 10 to 60% of itself, and typically moves a centre by 0.1 eV, or by 0.3 for an early metal's d and 0.7 for a metal's p."}, "notes": ["Our DFT code projects the states on free atoms' orbitals, made orthogonal by Löwdin's method, and our own script averages over energy, so counts and shares are approximate.", "A shell's centre is the mean energy of the middle 80% of its filled states, over all its element's atoms, and its marks are the means around their 10% and 90% points. Its count includes its share of the bonds, so a formally empty shell has one too.", "Energies are from the valence-band top, and states are counted down to −12 eV, or −17 for Tl 6s, Tl 6p, U 6d and S 3p. A shell may have gaps between its marks, so its centre is a mean and needn't be a level. Weight in a distant band can pull a mark far out, and the centre too.", "In reality the 5f states of U are much changed by spin–orbit coupling and by correlation, which are left out, so their figures are only a rough guide.", "The shares of the highest filled and the lowest empty state are means over any states that are degenerate with them. Those within 0.3 eV can differ, since a flatter band nearby can outweigh that state.", "The rest of the states lies in shells that aren't named, such as most elements' outer s, or in no orbital, as between the atoms. Most metals' empty p shells aren't projected on, so their neighbours' counts and shares take in part of that weight.", "The d shell of U is wide enough to take in part of the neighbours' states, so its weight in the filled states can be too high.", "These states are calculated without spin–orbit coupling, which would split Tl 6p.", "The remaining notes are on the crystal's structure and ground state.", "Without spin–orbit coupling, a narrow gap in r²SCAN+rVV10 of a compound of Sb, Te, Hg or Tl can be too wide as well as too narrow.", "With spin–orbit coupling a gap in r²SCAN+rVV10 is usually too narrow, so it needn't be nearer the real one than the gap without."], "values": {"filled_shells": {"Tl 6s": {"electrons_per_atom": 1.9, "centre_eV": -3.69, "lower_mark_eV": -5.4, "upper_mark_eV": -0.4}, "Tl 6p": {"electrons_per_atom": 0.9, "centre_eV": null, "lower_mark_eV": null, "upper_mark_eV": -1.1}, "U 6d": {"electrons_per_atom": 2.9, "centre_eV": null, "lower_mark_eV": null, "upper_mark_eV": -1.4}, "U 5f": {"electrons_per_atom": 2.8, "centre_eV": -1.07, "lower_mark_eV": -2.6, "upper_mark_eV": -0.3}, "S 3p": {"electrons_per_atom": 4.7, "centre_eV": -1.77, "lower_mark_eV": -3.7, "upper_mark_eV": -0.5}}, "shares_within_0.3_eV_of_the_valence_band_top_percent": {"S 3p": 66, "Tl 6s": 15, "U 5f": 14, "U 6d": 2, "the rest": 3}, "shares_within_0.3_eV_of_the_conduction_band_bottom_percent": {"U 5f": 99}, "shares_of_the_highest_filled_state_percent": {"S 3p": 67, "Tl 6s": 20, "U 5f": 8, "U 6d": 2, "the rest": 3}, "shares_of_the_lowest_empty_state_percent": {"U 5f": 98, "Tl 6p": 1, "the rest": 1}}, "structure": {"cell": {"a": 6.452, "b": 11.254, "c": 7.817, "beta": 106.53}, "sites": [["Tl", "4g", 0, 0.1682, 0], ["Mg", "4h", 0, 0.3314, 0.5], ["U", "2c", 0, 0, 0.5], ["S", "4i", 0.2608, 0, 0.3068], ["S", "8j", 0.229, 0.1625, 0.6924]], "relaxed_in": "r²SCAN+rVV10", "starting_structure": "a calculated one from the Alexandria database"}, "ground_state": {"method": "r²SCAN+rVV10", "program": "our DFT code", "energy_above_hull_meV_per_atom": 46, "magnetic_order": "none"}, "notes_on_the_results": {"notes": ["Part of Tl 6p lies far down, among the s bands, which pull its lower mark down to −11.6 eV, and can pull its centre too, which comes out at −4.34 eV, so neither is given as a value.", "Part of U 6d lies far down, among the s bands, which pull its lower mark down to −11.9 eV, and can pull its centre too, which comes out at −4.65 eV, so neither is given as a value."]}, "run_times": {"this_property": ["Our DFT code, r²SCAN+rVV10 single point with density of states (11 atoms, 100 k-points, 800-point k-mesh for the density of states): 49 s on 16 vCPUs (Intel Xeon)."]}}